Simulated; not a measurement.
{"formula": "Li3As", "space_group": "P6_3/mmc", "property": "lattice thermal conductivity", "of": {"temperature_K": 600}, "method": {"name": "the phonons' Boltzmann equation with three-phonon, four-phonon and isotope scattering, and wave-like tunnelling between branches, on forces from r²SCAN", "program": "The DFT code, phono3py 4.13 and FourPhonon 1.3, with our own scripts for the force constants", "known_error": "In our tests near 300 K, some in PBEsol, crystals that were too anharmonic for this method or had imaginary modes came out at 0.3 to 4 times the measured value."}, "notes": ["Wavevectors q are in the reciprocal axes of the conventional cell."], "caution": "Some of these results are doubtful; see the notes after them.", "values": {"conductivity_W_per_m_K": null}, "structure": {"cell": {"a": 4.353, "c": 7.772}, "sites": [["Li", "2b", 0, 0, 0.25], ["Li", "4f", "1/3", "2/3", 0.5848], ["As", "2c", "1/3", "2/3", 0.25]], "relaxed_in": "r²SCAN", "starting_structure": "a measured one from the Crystallography Open Database"}, "ground_state": {"method": "r²SCAN", "program": "dft", "energy_above_hull_meV_per_atom": 0, "magnetic_order": "none"}, "notes_on_the_results": {"notes": ["The conductivity isn't settled, since at 600 K the calculated widths of its phonons are on average 13.8% of their frequencies, and we trust this perturbation theory only up to 8%. The fitted force constants give no imaginary phonon.", "The solution itself came to 1.72 W/(m K), as a mean over directions. That and the figures below may be far off, and count as no values. In our tests, crystals that were too anharmonic mostly came out at 0.4 to 0.9 times their measured conductivities, but CuI at 4 times. The force constants were fitted to the forces in 78 randomly displaced supercells, with Born charges found by perturbation theory with r²SCAN.", "By direction, the solution came to 1.77 W/(m K) in the plane of a and b, and 1.64 along c.", "The heat capacity is 2.49 MJ/(m³ K). In displacements as large as classical thermal motion's, the cubic forces are 29% of the harmonic ones. The strongest bonds set that figure, which says little of a loosely held atom. Over all the modes, most of which carry little heat, the phonons' widths are on average 13.8% of their frequencies. Four-phonon collisions make 19% of the scattering of those that carry the heat.", "Half of the heat is carried by phonons below 73 cm⁻¹, and nine tenths below 178, in a spectrum that reaches 498. Half is carried by free paths of over 5.7 nm, in modes that hold 1.3% of the heat capacity. Half is carried by phonons that are faster than 3.2 km/s, and half by those that live longer than 1.7 ps. These medians follow whichever modes still carry the heat, so more scattering can raise them.", "By frequency, in steps of 50 cm⁻¹ from zero, the shares of the heat are 32, 37, 19, 3, 2 and 3%, with 5% above 300. By branch, counted from the lowest at each wavevector, the first 6 carry 24, 24, 23, 8, 6 and 2%, and the other 18 together 13%.", "These are the 8 modes with the largest shares of the heat on this mesh of 1,183 wavevectors, each with its number of equivalent wavevectors, its frequency, speed and lifetime, and their joint share: branch 3 at q = (1/13, 0, 1/7), ×12, 48 cm⁻¹, 5.0 km/s, 4.3 ps, 4.3%; branch 3 at q = (1/13, 0, 0), ×6, 41 cm⁻¹, 5.9 km/s, 5.2 ps, 4.2%; branch 2 at q = (1/13, 0, 1/7), ×12, 39 cm⁻¹, 4.2 km/s, 6.0 ps, 4.1%; branch 1 at q = (1/13, 0, 0), ×6, 20 cm⁻¹, 2.9 km/s, 16 ps, 3.1%; branch 1 at q = (1/13, 0, 1/7), ×12, 32 cm⁻¹, 3.4 km/s, 5.7 ps, 2.6%; branch 2 at q = (1/13, 0, 0), ×6, 26 cm⁻¹, 3.7 km/s, 7.4 ps, 2.4%; branch 3 at q = (0, 0, 1/7), ×2, 38 cm⁻¹, 6.0 km/s, 8.2 ps, 2.2%; branch 2 at q = (1/13, 1/13, 1/7), ×12, 48 cm⁻¹, 4.2 km/s, 3.8 ps, 2.1%. The modes nearest Γ also stand for the longer waves that the mesh misses, so their shares, and those of the lowest frequencies, depend on the mesh. The four-phonon rates are sampled at random, so the lifetime and share of a mode that is scattered mostly that way can be far off.", "It would be 18% higher without four-phonon scattering, the same with one isotope of each element, and the same by relaxation times. Tunnelling between modes gives 25% of it, or 0.43 W/(m K), which is left out of the shares of the heat above. Our own correction for the longest sound waves, which phono3py's mesh samples poorly, gives 8% of the conductivity. In grains of 100 nm, whose walls scatter every phonon, it is 1.58 W/(m K), or 92% as much. That includes 0.43 W/(m K) of tunnelling, which was calculated again with the walls' scattering added to the modes' widths. Of the heat in those grains, tunnelling aside, half is carried below 79 cm⁻¹ and nine tenths below 211, and the lowest three branches carry 68%. With tunnelling, the conductivity within such a grain is 1.64 W/(m K) along a, 1.64 along b and 1.46 along c. Tunnelling isn't calculated again for the mean values without four-phonon scattering and with one isotope of each element, but is held at 0.43 W/(m K).", "By the fitted force constants, the lowest optical mode at Γ is 84 cm⁻¹, moving the atoms mostly perpendicular to c, with 92% of its kinetic energy on As; and the lowest mode of the waves that double the cell, at A, is 58 cm⁻¹, moving the atoms mostly perpendicular to c, with 84% of its kinetic energy on As and 16% on Li. A mode can be low because its atoms are heavy, so these shares needn't show which atom is held most loosely.", "At 600 K its phonons are strongly damped. Heat then also shifts their frequencies, which is left out, and can change the value by a third or more.", "A separate calculation of its harmonic spectrum, by frozen waves, found no imaginary mode at its own wavevectors.", "The remaining notes are on the crystal's structure and ground state.", "Learned potentials relaxed some other structures of this formula and put them higher, and DFT didn't calculate them, so one may still be lower.", "At its size, the gap in r²SCAN is typically 20 to 40% too narrow, by our tests, and can be under half the real one."]}, "run_times": {"this_property": ["Drawing of randomly displaced supercells: 1 s on 4 vCPUs (AMD EPYC).", "r²SCAN single point, 30 runs: from 7 s (40 atoms, 12 k-points) to 13 s (40 atoms, 3×3×3 k-mesh) on 16 vCPUs, summing to 4.4 min.", "r²SCAN single point, 52 runs: from 9 s (24 atoms, 16 k-points) to 22 s (40 atoms, 8 k-points) on 4 vCPUs (AMD EPYC), summing to 13 min.", "r²SCAN DFPT permittivity and Born charges with their ground state (8 atoms, 144 k-points, further k-points of its own for the field's response): 20 s on 4 vCPUs (AMD EPYC).", "phono3py and FourPhonon, phonon Boltzmann transport with three-phonon scattering and randomly sampled four-phonon processes, after a fit of force constants to given forces (8 atoms, 1,183 three-phonon q-points): 1.7 min on 16 vCPUs (Intel Xeon).", "Together these used 2.5 vCPU-hours."]}}